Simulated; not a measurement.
{"formula": "CuSbTe2", "space_group": "R-3m", "property": "band gap", "method": {"name": "HSE06, without phonons or spin–orbit coupling, but for the values that name the coupling", "program": "dft", "known_error": "In our tests HSE06 closed several narrow gaps, of up to 0.3 eV, and an optical one of 0.75 eV. A zero can also be false where the real crystal has a lower symmetry."}, "notes": ["The calculation keeps the crystal's symmetry, so it could miss a gap that needs orbitals or charges to order, or atoms to pair."], "caution": "The crystal's structure or ground state is in some doubt; see the notes after the results.", "structure": {"cell": {"a": 4.143, "c": 20.322}, "sites": [["Cu", "3a", 0, 0, 0], ["Sb", "3b", 0, 0, 0.5], ["Te", "6c", 0, 0, 0.2615]], "relaxed_in": "r²SCAN+rVV10", "starting_structure": "a calculated one from the Alexandria database"}, "values": {"band_gap_eV": 0.0, "band_gap_with_spin_orbit_eV": 0.0}, "ground_state": {"method": "r²SCAN+rVV10", "program": "dft", "energy_above_hull_meV_per_atom": 92, "band_gap_eV": 0.0, "band_gap_with_spin_orbit_eV": 0.0, "magnetic_order": "none"}, "notes_on_the_results": {"notes": ["When HSE06 is made self-consistent with spin–orbit coupling, there is still no gap.", "The remaining notes are on the crystal's structure and ground state.", "Another structure of this formula, one built by analogy with a form of CuSbSe₂, in space group Pnma, lies 70 meV per atom below the crystal."]}, "run_times": {"this_property": ["HSE06 single point with band energies (4 atoms, 196 k-points, bands at 8 k-points): 23 s on 16 vCPUs (Intel Xeon).", "HSE06 single point (4 atoms, 196 k-points): 17 s on 16 vCPUs (Intel Xeon).", "r²SCAN+SOC single point with band energies (4 atoms, 256 k-points, with a search for the band edges over many further k-points): 7 s on 16 vCPUs (Intel Xeon).", "HSE06+SOC single point with band energies (4 atoms, 196 k-points, bands at 4 k-points): 3.0 min on 16 vCPUs (Intel Xeon).", "r²SCAN single point, 2 runs (4 atoms): 6 s (108 k-points) and 21 s (2,048 k-points) on 4 vCPUs (Intel Xeon).", "r²SCAN single point with band energies (4 atoms, 500 k-points, bands at 213 k-points): 21 s on 4 vCPUs (Intel Xeon).", "Together these used 63 vCPU-minutes."]}}